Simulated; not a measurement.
{"formula": "Na3NbOF6", "space_group": "P2_12_12_1", "property": "relaxed structure and formation energy", "method": {"name": "r²SCAN", "program": "dft", "known_error": "On oxides and halides in our tests, it missed measured formation enthalpies by 0.07 eV per atom and volumes by 1% on average. Its competing phases and elements may have used any of our builds. Put on one zero, their energies agreed within 0.13 meV per atom in nine of ten, but about one magnetic run in fifty ended in another state."}, "notes": ["A learned potential took the relaxation's first steps, and DFT finished it. No distortion of lower symmetry was looked for, except any that an order of spins or orbitals brings, so the crystal may be unstable against one.", "The hull is built from a list of measured and predicted phases of these elements, in the same method. Most of those were relaxed by a learned potential and then loosely by DFT, which in a few left the potential's cell as it was.", "In our tests the cohesive energies of 22 transition metals missed by 0.4 eV per atom on average, and a compound carries its elements' errors in proportion.", "A label such as Na1 counts that element's sites, in the structure's order.", "The formation energy is relative to bcc Na, bcc Nb, O₂ molecules and F₂ molecules.", "Our list of phases has no other structure of this formula, so none was compared.", "In a wide-gap oxide of Ti, V, Nb, Ta, Mo or W, the gap in r²SCAN is typically 0 to 15% below the measured edge of absorption, by our tests."], "values": {"formation_energy_eV_per_atom": -3.175, "energy_above_hull_meV_per_atom": 0, "cohesive_energy_eV_per_atom": 4.79, "band_gap_eV": 5.92, "gap_is_direct": true, "least_direct_gap_eV": 5.92, "density_g_per_cm3": 3.58, "volume_Å3_per_atom": 12.29, "magnetic_order": "none", "dimensions_of_bonding": 3, "is_polar": false, "nearest_neighbours_Å": {"Nb–O": 1.75, "Nb–F": 2.02, "Na–F": 2.23}, "neighbours": {"Na1": "6 F at 2.26 to 2.51 Å and 1 O at 2.52 Å [1 more O at 3.07 Å]", "Na2": "6 F at 2.25 to 2.47 Å and 1 O at 2.62 Å", "Na3": "6 F at 2.23 to 2.65 Å and 1 O at 2.34 Å", "Nb": "1 O at 1.75 Å and 6 F at 2.02 to 2.10 Å [NbOF₆ pentagonal bipyramid]", "O": "1 Nb at 1.75 Å and 3 Na (1 at 2.34, 1 at 2.52 and 1 at 2.62 Å)", "F1, F2, F4, F5 and F6": "1 Nb at 2.03 to 2.10 Å and 3 Na at 2.23 to 2.51 Å", "F3": "1 Nb at 2.02 Å and 3 Na (1 at 2.25, 1 at 2.34 and 1 at 2.65 Å)"}, "shortest_distances_of_other_pairs_Å": {"Na–Na": 3.25, "Na–Nb": 3.29}, "lowest_mixture_of_other_formulas": [{"formula": "Na3NbF8", "space_group": "C2/c", "share_of_atoms": 0.545, "formation_energy_eV_per_atom": -3.264, "structure_is_by_analogy": true}, {"formula": "NaNbO2F2", "space_group": "P2_1/c", "share_of_atoms": 0.273, "formation_energy_eV_per_atom": -3.092, "structure_is_from": "the Materials Project"}, {"formula": "NaF", "space_group": "Fm-3m", "share_of_atoms": 0.182, "formation_energy_eV_per_atom": -2.951, "structure_is_from": "the Materials Project"}], "energy_above_that_mixture_meV_per_atom": -14}, "structure": {"cell": {"a": 5.628, "b": 5.732, "c": 16.765}, "sites": [["Na", "4a", 0.2148, 0.0075, 0.0047], ["Na", "4a", 0.2348, 0.0335, 0.7417], ["Na", "4a", 0.2394, 0.5156, 0.1245], ["Nb", "4a", 0.2454, 0.4907, 0.3749], ["O", "4a", 0.0144, 0.157, 0.6106], ["F", "4a", 0.0534, 0.2505, 0.4388], ["F", "4a", 0.0845, 0.1596, 0.1341], ["F", "4a", 0.0802, 0.2714, 0.2987], ["F", "4a", 0.1319, 0.1765, 0.8764], ["F", "4a", 0.1536, 0.4219, 0.7607], ["F", "4a", 0.2194, 0.6048, 0.4897]], "relaxed_in": "r²SCAN", "before_relaxation": {"source": "a calculated one from the Materials Project", "space_group": "P2_12_12_1", "cell": {"a": 5.745, "b": 5.855, "c": 17.196}, "sites": [["Na", "4a", 0.2179, 0.0082, 0.0043], ["Na", "4a", 0.2362, 0.0321, 0.7428], ["Na", "4a", 0.2372, 0.5147, 0.1248], ["Nb", "4a", 0.2471, 0.4903, 0.3751], ["O", "4a", 0.0136, 0.161, 0.6118], ["F", "4a", 0.0538, 0.2547, 0.4396], ["F", "4a", 0.0809, 0.1614, 0.1341], ["F", "4a", 0.0806, 0.2705, 0.3004], ["F", "4a", 0.1258, 0.1803, 0.8766], ["F", "4a", 0.1556, 0.4225, 0.7617], ["F", "4a", 0.229, 0.6038, 0.489]]}}, "notes_on_the_results": {"notes": ["Through its 1 O and 6 F, Na1 shares a face with 1 Nb, edges with 4 Na and 1 Nb, and corners with 6 Na and 2 Nb. Through its 1 O and 6 F, Na2 shares a face with 1 Na, edges with 2 Na and 3 Nb, and corners with 7 Na and 1 Nb. Through its 1 O and 6 F, Na3 shares a face with 1 Na, edges with 4 Na and 1 Nb, and corners with 3 Na and 5 Nb. Through its 1 O and 6 F, Nb shares a face with 1 Na, edges with 5 Na, and corners with 8 Na.", "The relaxed crystal is itself among the listed phases, one from the Materials Project, and the Materials Project or the COD lists a sample in its space group.", "No moments survive from a start with parallel spins.", "The band gap is direct, at a point near k = (0, 0.2, 0). The valence bands are as high at Γ, to within 0.01 eV. The conduction bands are as low at the zone-boundary point k = (0, 0.5, 0), to within 0.01 eV. Here k is in the reciprocal axes of the conventional cell."]}, "run_times": {"relaxation_and_ground_state": ["The learned potential PET-MAD, first guess at the structure, which DFT may not use (44 atoms): 17 s on 4 vCPUs (AMD EPYC).", "r²SCAN single point, 2 runs (44 atoms): 23 s (18 k-points, spin-polarised) and 23 s (80 k-points) on 16 vCPUs (AMD EPYC).", "r²SCAN relaxation (44 atoms, 18 k-points, 5 steps): 16 s on 16 vCPUs (AMD EPYC).", "r²SCAN single point with band energies, 2 runs (44 atoms, 18 k-points): 27 s (bands at 37 k-points) and 29 s (bands at 48 k-points) on 16 vCPUs (AMD EPYC).", "Together these used 33 vCPU-minutes."]}}